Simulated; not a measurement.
{"formula": "SrHgPaBr6", "space_group": "P-31c", "property": "magnetic ordering temperature, exchange couplings and magnons", "method": {"name": "r²SCAN+rVV10 fit to collinear orders' energies, with a classical Monte Carlo", "program": "The DFT code and UppASD 6.0.2", "known_error": "Our tests had too few crystals with such spins to give its error."}, "notes": ["These values belong to the calculated collinear order, which may well not be the real one, and another order would have others.", "The couplings are from the energies of collinear orders, with the relaxed crystal held. 9 runs were made, in cells of up to 36 atoms. The k-meshes have 9 to 18 points.", "The remaining notes are on the crystal's structure and ground state.", "Few compounds of Pa have been made, so a missing competing phase is likelier than usual.", "A partly filled 5f shell has several states in r²SCAN, and a calculation can end in one that is up to 0.1 eV per atom above the lowest, with another gap and another ranking of the magnetic orders.", "r²SCAN puts the filled 5f levels of protactinium too high and the empty ones too low, so the real gap may be much wider than r²SCAN's, as it was by 1.5 to 2 eV in our tests of three dioxides.", "With spin–orbit coupling a gap in r²SCAN+rVV10 is usually too narrow, so it needn't be nearer the real one than the gap without.", "r²SCAN+rVV10 can choose the wrong magnetic order, or give one to a crystal that really has none."], "caution": "Some of these results are doubtful; see the notes after them.", "values": {"curie_temperature_K": null}, "structure": {"cell": {"a": 7.751, "c": 13.992}, "sites": [["Sr", "2c", "1/3", "2/3", 0.25], ["Hg", "2b", 0, 0, 0], ["Pa", "2d", "2/3", "1/3", 0.25], ["Br", "12i", 0.0231, 0.3948, 0.6313]], "relaxed_in": "r²SCAN+rVV10", "starting_structure": "a calculated one from the Alexandria database"}, "ground_state": {"method": "r²SCAN+rVV10", "program": "dft", "energy_above_hull_meV_per_atom": 103, "magnetic_order": "ferromagnetic", "kind_of_order_is_decided_in_this_method": false}, "notes_on_the_results": {"notes": ["The fit is too poor for any of the figures below to be given as a value. Such a misfit comes from couplings of more than two spins, from orbitals that are filled differently in different orders, or from longer couplings than could be fitted.", "They are fitted to E = −Σ J e·e over pairs of unit vectors, so a positive J favours parallel spins. There are 2 couplings, out to 8.3 Å, which take in those of longer bonds. Of the couplings, 1 is too small to tell from none, and taken as none. The fit misses the energies by 0.01 meV per spin, where those energies span 0.04 meV per spin. The spins are Pa 1.0 μB, by the orders' net moments. Spin–orbit coupling is left out, and the functional describes the f moments of Pa badly, so what follows may be far from the truth.", "No coupling reaches 0.01 meV, so its spins are as good as free, and there are no values.", "The remaining notes are on the crystal's structure and ground state.", "The crystal's relaxation moved far from the starting structure.", "The crystal's strongest bonds, judged by their lengths, formed layers before its relaxation, and now form a three-dimensional network.", "The ground state's moments on protactinium are the spins alone, without the orbital moments that spin–orbit coupling brings. The real moments on protactinium, and their order, may be quite different, or they may vanish.", "The magnetic order is undecided, since the lowest states are too close to rank with confidence. The spins lie 7.8 Å or more apart and hardly couple, so they would be paramagnetic at all but the lowest temperatures."]}, "run_times": {"this_property": ["r²SCAN+rVV10 single point, 2 runs (18 atoms, 18 k-points, spin-polarised): 28 to 36 s each on 4 vCPUs (Intel Xeon).", "r²SCAN+rVV10 single point, 7 runs (36 atoms, spin-polarised): from 13 s (12 k-points) to 46 s (9 k-points) on 16 vCPUs, summing to 3.2 min.", "Together these used 56 vCPU-minutes."]}}